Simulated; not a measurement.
{"material": "amorphous Ca₀.₇Si₀.₃O₁.₃ on GaN", "family": "amorphous insulators on GaN and silicon carbide", "design": {"channel": "GaN", "host": "Ca", "guest": "Si", "share": 0.3, "nitrogen": 0}, "what": "one periodic stack of amorphous Ca₀.₇Si₀.₃O₁.₃ and GaN(0001), with two interfaces", "formula": "Ca35Ga120H18N120O74Si15", "method": "Quenched from the melt with the learned potential PET-MAD, and partly relaxed in r²SCAN with the channel's inner planes held. The barriers use this stack's line-up, HSE06 edges for the channel, and dielectric-dependent PBE0 edges for the vibrating glass. The channel is two mirrored halves, whose backs are capped with hydrogen and face each other across a gap.", "check_against_measurements": {"summary": "Barriers for holes were compared with 18 photoemission values from three groups, mostly of simple oxides on GaN. A change of insulator within one group's values was 0.63 eV off, against 1.03 eV for predicting no change, but among the metal oxides alone it was hardly better than predicting no change. Barriers for electrons failed the same check (1.6 eV off, no better than no change), and oxynitrides, the interface's own dipole and the other properties are unchecked.", "properties": {"barrier for holes": {"bar": "missed, with an error in a change of 0.63 eV, where 0.5 was allowed and predicting no change gives 1.03", "least_change_taken_as_resolved": "0.65 eV"}}, "failed": {"barrier for electrons": "an error in a change of 1.63 eV, against a bar of 0.50 and 1.60 for predicting no change"}}, "known_limit": "Against 12 measured cases on GaN and SiC, ten of this method's conduction edges were within about 0.8 eV, as often high as low. MgO's was about 3 eV too low, and that of an oxide of Al and Ti 1.5 eV too high. So a change in the barrier for electrons between insulators was no better than predicting none.", "caveats": ["By our own rule, a cell is partly crystallised if its cations' strongest Bragg peak is over half a perfect crystal's. Glassy ones have 0.15 to 0.4 of it, and some lie between.", "The hybrid's gaps of these glasses can miss those of real films by about 2 eV either way. Silica's is 9.9 eV against a measured 8.9 (Afanas'ev and Stesmans, 2000), and MgO's barriers on GaN are 2.3 eV for holes and 0.1 for electrons, against a measured 1.2 and 2.8 (Supardan and colleagues, 2019)."], "quench_ps": 13.8, "partly_crystallised": false, "strongest_bragg_peak_of_the_cations": 0.203, "barriers_ev": {"electrons": 1.974, "holes": 1.21}, "r2scan_gap_at_one_k_point_ev": 1.82, "largest_force_left_ev_angstrom": 0.173, "structure_from_learned_potential": {"lattice_angstrom": [[9.567, 5.524, 0.0], [-9.567, 5.524, 0.0], [0.0, 0.0, 48.901]], "sites_fractional": [["Ga", 0.0011, 0.4981, 0.5725], ["Ga", 0.166, 0.8285, 0.5724], ["Ga", 0.0015, 0.9985, 0.5771], ["Ga", 0.1717, 0.3339, 0.5761], ["Ga", 0.3326, 0.6645, 0.5718], ["Ga", 0.3306, 0.1608, 0.5749], ["Ga", 0.507, 0.4941, 0.5739], ["Ga", 0.6651, 0.8375, 0.5758], ["Ga", 0.4977, 0.9972, 0.5637], ["Ga", 0.6628, 0.3204, 0.5761], ["Ga", 0.8313, 0.6662, 0.576], ["Ga", 0.8418, 0.1672, 0.5776], ["N", 0.1661, 0.6633, 0.5589], ["N", 0.3294, 0.9949, 0.5588], ["N", 0.1659, 0.1644, 0.5616], ["N", 0.3407, 0.4997, 0.5615], ["N", 0.4981, 0.8294, 0.5592], ["N", 0.5008, 0.3263, 0.561], ["N", 0.6666, 0.6688, 0.5619], ["N", 0.8361, 0.9999, 0.5621], ["N", 0.6717, 0.161, 0.5604], ["N", 0.8287, 0.4955, 0.5627], ["N", 0.9985, 0.8303, 0.562], ["N", 0.0028, 0.3318, 0.5614], ["Ga", 0.1664, 0.6662, 0.5198], ["Ga", 0.3304, 0.9998, 0.5191], ["Ga", 0.1657, 0.1661, 0.5217], ["Ga", 0.334, 0.4986, 0.5211], ["Ga", 0.5004, 0.8304, 0.5192], ["Ga", 0.5, 0.3321, 0.5211], ["Ga", 0.6668, 0.6672, 0.5215], ["Ga", 0.8343, 0.0007, 0.522], ["Ga", 0.671, 0.1693, 0.5201], ["Ga", 0.8324, 0.5, 0.5217], ["Ga", 0.9987, 0.8334, 0.5215], ["Ga", 0.0006, 0.3324, 0.5214], ["N", 0.0, 0.5, 0.5076], ["N", 0.1667, 0.8333, 0.5076], ["N", 0.0, 0.0, 0.5076], ["N", 0.1667, 0.3333, 0.5076], ["N", 0.3333, 0.6667, 0.5076], ["N", 0.3333, 0.1667, 0.5076], ["N", 0.5, 0.5, 0.5076], ["N", 0.6667, 0.8333, 0.5076], ["N", 0.5, 0.0, 0.5076], ["N", 0.6667, 0.3333, 0.5076], ["N", 0.8333, 0.6667, 0.5076], ["N", 0.8333, 0.1667, 0.5076], ["Ga", 0.0, 0.5, 0.4675], ["Ga", 0.1667, 0.8333, 0.4675], ["Ga", 0.0, 0.0, 0.4675], ["Ga", 0.1667, 0.3333, 0.4675], ["Ga", 0.3333, 0.6667, 0.4675], ["Ga", 0.3333, 0.1667, 0.4675], ["Ga", 0.5, 0.5, 0.4675], ["Ga", 0.6667, 0.8333, 0.4675], ["Ga", 0.5, 0.0, 0.4675], ["Ga", 0.6667, 0.3333, 0.4675], ["Ga", 0.8333, 0.6667, 0.4675], ["Ga", 0.8333, 0.1667, 0.4675], ["N", 0.1667, 0.6667, 0.4545], ["N", 0.3333, 1.0, 0.4545], ["N", 0.1667, 0.1667, 0.4545], ["N", 0.3333, 0.5, 0.4545], ["N", 0.5, 0.8333, 0.4545], ["N", 0.5, 0.3333, 0.4545], ["N", 0.6667, 0.6667, 0.4545], ["N", 0.8333, 1.0, 0.4545], ["N", 0.6667, 0.1667, 0.4545], ["N", 0.8333, 0.5, 0.4545], ["N", 0.0, 0.8333, 0.4545], ["N", 1.0, 0.3333, 0.4545], ["Ga", 0.1667, 0.6667, 0.4144], ["Ga", 0.3333, 1.0, 0.4144], ["Ga", 0.1667, 0.1667, 0.4144], ["Ga", 0.3333, 0.5, 0.4144], ["Ga", 0.5, 0.8333, 0.4144], ["Ga", 0.5, 0.3333, 0.4144], ["Ga", 0.6667, 0.6667, 0.4144], ["Ga", 0.8333, 1.0, 0.4144], ["Ga", 0.6667, 0.1667, 0.4144], ["Ga", 0.8333, 0.5, 0.4144], ["Ga", 0.0, 0.8333, 0.4144], ["Ga", 1.0, 0.3333, 0.4144], ["N", 0.0, 0.5, 0.4013], ["N", 0.1667, 0.8333, 0.4013], ["N", 0.0, 0.0, 0.4013], ["N", 0.1667, 0.3333, 0.4013], ["N", 0.3333, 0.6667, 0.4013], ["N", 0.3333, 0.1667, 0.4013], ["N", 0.5, 0.5, 0.4013], ["N", 0.6667, 0.8333, 0.4013], ["N", 0.5, 0.0, 0.4013], ["N", 0.6667, 0.3333, 0.4013], ["N", 0.8333, 0.6667, 0.4013], ["N", 0.8333, 0.1667, 0.4013], ["Ga", 0.0, 0.5, 0.3613], ["Ga", 0.1667, 0.8333, 0.3613], ["Ga", 0.0, 0.0, 0.3613], ["Ga", 0.1667, 0.3333, 0.3613], ["Ga", 0.3333, 0.6667, 0.3613], ["Ga", 0.3333, 0.1667, 0.3613], ["Ga", 0.5, 0.5, 0.3613], ["Ga", 0.6667, 0.8333, 0.3613], ["Ga", 0.5, 0.0, 0.3613], ["Ga", 0.6667, 0.3333, 0.3613], ["Ga", 0.8333, 0.6667, 0.3613], ["Ga", 0.8333, 0.1667, 0.3613], ["N", 0.1667, 0.6667, 0.3482], ["N", 0.3333, 1.0, 0.3482], ["N", 0.1667, 0.1667, 0.3482], ["N", 0.3333, 0.5, 0.3482], ["N", 0.5, 0.8333, 0.3482], ["N", 0.5, 0.3333, 0.3482], ["N", 0.6667, 0.6667, 0.3482], ["N", 0.8333, 1.0, 0.3482], ["N", 0.6667, 0.1667, 0.3482], ["N", 0.8333, 0.5, 0.3482], ["N", 0.0, 0.8333, 0.3482], ["N", 1.0, 0.3333, 0.3482], ["H", 0.3333, 1.0, 0.3274], ["H", 0.1667, 0.1667, 0.3274], ["H", 0.3333, 0.5, 0.3274], ["H", 0.5, 0.8333, 0.3274], ["H", 0.6667, 0.6667, 0.3274], ["H", 0.6667, 0.1667, 0.3274], ["H", 0.8333, 0.5, 0.3274], ["H", 0.0, 0.8333, 0.3274], ["H", 1.0, 0.3333, 0.3274], ["Ga", 0.0006, 0.5029, 0.9999], ["Ga", 0.1643, 0.8319, 0.9982], ["Ga", 0.0007, 0.0013, 0.0009], ["Ga", 0.17, 0.3342, 0.0012], ["Ga", 0.3357, 0.6687, 0.9977], ["Ga", 0.337, 0.1689, 0.0032], ["Ga", 0.5021, 0.5021, 0.9983], ["Ga", 0.6692, 0.8357, 0.9971], ["Ga", 0.5033, 0.0033, 0.9997], ["Ga", 0.6655, 0.3365, 0.003], ["Ga", 0.8319, 0.6664, 0.0027], ["Ga", 0.8303, 0.1713, 0.9994], ["N", 0.1682, 0.6687, 0.0125], ["N", 0.3323, 0.9967, 0.012], ["N", 0.1667, 0.1669, 0.0144], ["N", 0.335, 0.5019, 0.0124], ["N", 0.503, 0.8359, 0.0117], ["N", 0.4997, 0.3369, 0.0146], ["N", 0.6667, 0.6706, 0.013], ["N", 0.8343, 0.0049, 0.0116], ["N", 0.6665, 0.1681, 0.0143], ["N", 0.8351, 0.5003, 0.0143], ["N", 0.0014, 0.836, 0.0132], ["N", 0.001, 0.3353, 0.0117], ["Ga", 0.1676, 0.6673, 0.0525], ["Ga", 0.3331, 0.9984, 0.0528], ["Ga", 0.1663, 0.1667, 0.0538], ["Ga", 0.3344, 0.501, 0.0525], ["Ga", 0.5006, 0.8333, 0.0521], ["Ga", 0.5002, 0.3348, 0.0538], ["Ga", 0.6659, 0.6674, 0.0528], ["Ga", 0.8326, 0.0001, 0.0524], ["Ga", 0.6666, 0.1662, 0.0536], ["Ga", 0.8341, 0.5, 0.0539], ["Ga", 0.0011, 0.8341, 0.0532], ["Ga", 0.9999, 0.3336, 0.0527], ["N", 0.0, 0.5, 0.0662], ["N", 0.1667, 0.8333, 0.0662], ["N", 0.0, 0.0, 0.0662], ["N", 0.1667, 0.3333, 0.0662], ["N", 0.3333, 0.6667, 0.0662], ["N", 0.3333, 0.1667, 0.0662], ["N", 0.5, 0.5, 0.0662], ["N", 0.6667, 0.8333, 0.0662], ["N", 0.5, 0.0, 0.0662], ["N", 0.6667, 0.3333, 0.0662], ["N", 0.8333, 0.6667, 0.0662], ["N", 0.8333, 0.1667, 0.0662], ["Ga", 0.0, 0.5, 0.1062], ["Ga", 0.1667, 0.8333, 0.1062], ["Ga", 0.0, 0.0, 0.1062], ["Ga", 0.1667, 0.3333, 0.1062], ["Ga", 0.3333, 0.6667, 0.1062], ["Ga", 0.3333, 0.1667, 0.1062], ["Ga", 0.5, 0.5, 0.1062], ["Ga", 0.6667, 0.8333, 0.1062], ["Ga", 0.5, 0.0, 0.1062], ["Ga", 0.6667, 0.3333, 0.1062], ["Ga", 0.8333, 0.6667, 0.1062], ["Ga", 0.8333, 0.1667, 0.1062], ["N", 0.1667, 0.6667, 0.1193], ["N", 0.3333, 1.0, 0.1193], ["N", 0.1667, 0.1667, 0.1193], ["N", 0.3333, 0.5, 0.1193], ["N", 0.5, 0.8333, 0.1193], ["N", 0.5, 0.3333, 0.1193], ["N", 0.6667, 0.6667, 0.1193], ["N", 0.8333, 1.0, 0.1193], ["N", 0.6667, 0.1667, 0.1193], ["N", 0.8333, 0.5, 0.1193], ["N", 0.0, 0.8333, 0.1193], ["N", 1.0, 0.3333, 0.1193], ["Ga", 0.1667, 0.6667, 0.1593], ["Ga", 0.3333, 1.0, 0.1593], ["Ga", 0.1667, 0.1667, 0.1593], ["Ga", 0.3333, 0.5, 0.1593], ["Ga", 0.5, 0.8333, 0.1593], ["Ga", 0.5, 0.3333, 0.1593], ["Ga", 0.6667, 0.6667, 0.1593], ["Ga", 0.8333, 1.0, 0.1593], ["Ga", 0.6667, 0.1667, 0.1593], ["Ga", 0.8333, 0.5, 0.1593], ["Ga", 0.0, 0.8333, 0.1593], ["Ga", 1.0, 0.3333, 0.1593], ["N", 0.0, 0.5, 0.1724], ["N", 0.1667, 0.8333, 0.1724], ["N", 0.0, 0.0, 0.1724], ["N", 0.1667, 0.3333, 0.1724], ["N", 0.3333, 0.6667, 0.1724], ["N", 0.3333, 0.1667, 0.1724], ["N", 0.5, 0.5, 0.1724], ["N", 0.6667, 0.8333, 0.1724], ["N", 0.5, 0.0, 0.1724], ["N", 0.6667, 0.3333, 0.1724], ["N", 0.8333, 0.6667, 0.1724], ["N", 0.8333, 0.1667, 0.1724], ["Ga", 0.0, 0.5, 0.2124], ["Ga", 0.1667, 0.8333, 0.2124], ["Ga", 0.0, 0.0, 0.2124], ["Ga", 0.1667, 0.3333, 0.2124], ["Ga", 0.3333, 0.6667, 0.2124], ["Ga", 0.3333, 0.1667, 0.2124], ["Ga", 0.5, 0.5, 0.2124], ["Ga", 0.6667, 0.8333, 0.2124], ["Ga", 0.5, 0.0, 0.2124], ["Ga", 0.6667, 0.3333, 0.2124], ["Ga", 0.8333, 0.6667, 0.2124], ["Ga", 0.8333, 0.1667, 0.2124], ["N", 0.1667, 0.6667, 0.2255], ["N", 0.3333, 1.0, 0.2255], ["N", 0.1667, 0.1667, 0.2255], ["N", 0.3333, 0.5, 0.2255], ["N", 0.5, 0.8333, 0.2255], ["N", 0.5, 0.3333, 0.2255], ["N", 0.6667, 0.6667, 0.2255], ["N", 0.8333, 1.0, 0.2255], ["N", 0.6667, 0.1667, 0.2255], ["N", 0.8333, 0.5, 0.2255], ["N", 0.0, 0.8333, 0.2255], ["N", 1.0, 0.3333, 0.2255], ["H", 0.3333, 1.0, 0.2464], ["H", 0.1667, 0.1667, 0.2464], ["H", 0.3333, 0.5, 0.2464], ["H", 0.5, 0.8333, 0.2464], ["H", 0.6667, 0.6667, 0.2464], ["H", 0.6667, 0.1667, 0.2464], ["H", 0.8333, 0.5, 0.2464], ["H", 0.0, 0.8333, 0.2464], ["H", 1.0, 0.3333, 0.2464], ["Si", 0.295, 0.718, 0.888], ["Si", 0.4243, 0.5302, 0.8872], ["O", 0.1397, 0.8961, 0.6839], ["O", 0.0409, 0.3672, 0.8257], ["Ca", 0.1669, 0.2619, 0.8187], ["Ca", 0.8602, 0.9228, 0.8019], ["O", 0.8213, 0.9515, 0.7504], ["O", 0.4757, 0.5652, 0.7473], ["O", 0.461, 0.0242, 0.843], ["O", 0.168, 0.8018, 0.61], ["O", 0.3313, 0.9971, 0.7403], ["Ca", 0.5276, 0.7067, 0.8275], ["O", 0.5502, 0.5267, 0.9032], ["Ca", 0.6008, 0.0718, 0.8047], ["Ca", 0.495, 0.3348, 0.9346], ["O", 0.0319, 0.0221, 0.8334], ["O", 0.6521, 0.2658, 0.6117], ["O", 0.4132, 0.6721, 0.8969], ["Si", 0.1656, 0.2372, 0.897], ["O", 0.5326, 0.4728, 0.6128], ["Ca", 0.0541, 0.0265, 0.7004], ["O", 0.9162, 0.5031, 0.8433], ["O", 0.6372, 0.8654, 0.6113], ["O", 0.6483, 0.315, 0.9658], ["O", 0.469, 0.014, 0.6602], ["Ca", 0.1106, 0.4119, 0.7044], ["O", 0.0114, 0.2069, 0.9022], ["Ca", 0.8545, 0.0468, 0.9342], ["Ca", 0.9544, 0.3407, 0.775], ["Ca", 0.7357, 0.7062, 0.7524], ["Ca", 0.1707, 0.6068, 0.8146], ["O", 0.9981, 0.9906, 0.6147], ["Si", 0.3151, 0.3025, 0.6849], ["O", 0.8467, 0.6535, 0.9654], ["O", 0.3138, 0.6714, 0.6097], ["O", 0.3436, 0.8633, 0.9041], ["O", 0.5238, 0.5019, 0.9619], ["Ca", 0.1701, 0.9666, 0.638], ["Ca", 0.8264, 0.5432, 0.8013], ["Ca", 0.1439, 0.8843, 0.9124], ["O", 0.8848, 0.0301, 0.6749], ["O", 0.2026, 0.9403, 0.8605], ["O", 0.3359, 0.3622, 0.7862], ["Ca", 0.324, 0.2093, 0.7538], ["Si", 0.1018, 0.0111, 0.861], ["Ca", 0.5611, 0.5975, 0.6987], ["O", 0.5482, 0.7963, 0.7057], ["O", 0.8163, 0.2444, 0.8616], ["O", 0.1777, 0.6594, 0.6541], ["O", 0.0244, 0.5695, 0.7809], ["Si", 0.6726, 0.5638, 0.6333], ["O", 0.7549, 0.5952, 0.7161], ["O", 0.202, 0.1846, 0.8684], ["O", 0.123, 0.8027, 0.96], ["Ca", 0.3739, 0.5283, 0.6328], ["Si", 0.9731, 0.0951, 0.7547], ["O", 0.0291, 0.5271, 0.6102], ["O", 0.9982, 0.9417, 0.8864], ["Ca", 0.3779, 0.7843, 0.679], ["O", 0.3372, 0.6685, 0.9609], ["O", 0.8043, 0.1892, 0.9608], ["O", 0.642, 0.2209, 0.9192], ["O", 0.3234, 0.451, 0.677], ["Si", 0.4404, 0.5278, 0.7799], ["Ca", 0.5024, 0.8446, 0.9353], ["O", 0.4697, 0.3161, 0.6873], ["Ca", 0.8404, 0.0368, 0.8666], ["Si", 0.981, 0.6551, 0.9511], ["Ca", 0.1118, 0.8181, 0.7713], ["Ca", 0.485, 0.2565, 0.6387], ["O", 0.5217, 0.1879, 0.772], ["O", 0.9191, 0.4164, 0.6848], ["O", 0.8506, 0.1825, 0.6155], ["O", 0.2782, 0.4023, 0.902], ["O", 0.9535, 0.6573, 0.9188], ["O", 0.2358, 0.2512, 0.7138], ["Ca", 0.4048, 0.7331, 0.7437], ["Ca", 0.707, 0.3879, 0.6998], ["O", 0.2364, 0.8464, 0.8113], ["Si", 0.1711, 0.6647, 0.6216], ["O", 0.622, 0.6489, 0.6529], ["O", 0.5906, 0.1407, 0.7207], ["O", 0.9731, 0.2188, 0.7358], ["O", 0.0009, 0.5238, 0.9613], ["Ca", 0.5924, 0.0808, 0.8823], ["O", 0.3297, 0.1194, 0.61], ["O", 0.2108, 0.16, 0.9213], ["O", 0.169, 0.3056, 0.9623], ["O", 0.2274, 0.1786, 0.6626], ["O", 0.7884, 0.2947, 0.8077], ["O", 0.536, 0.9586, 0.7623], ["O", 0.5314, 0.0361, 0.9616], ["O", 0.3645, 0.6162, 0.7917], ["Ca", 0.9175, 0.4757, 0.8889], ["O", 0.5949, 0.5989, 0.795], ["O", 0.6991, 0.9298, 0.8293], ["O", 0.3193, 0.1725, 0.9655], ["O", 0.0311, 0.0303, 0.9622], ["O", 0.805, 0.6711, 0.6142], ["O", 0.9871, 0.1527, 0.7863], ["Ca", 0.0354, 0.1822, 0.638], ["Si", 0.6603, 0.1895, 0.9508], ["Ca", 0.0441, 0.6622, 0.6918], ["Ca", 0.7264, 0.0168, 0.7122], ["Ca", 0.7949, 0.8696, 0.64], ["Si", 0.3027, 0.9011, 0.8408], ["O", 0.1467, 0.5886, 0.8969], ["Ca", 0.6129, 0.0457, 0.6257], ["Si", 0.4991, 0.0723, 0.749], ["O", 0.0898, 0.0475, 0.7504], ["O", 0.6904, 0.9717, 0.9026], ["Si", 0.8878, 0.3457, 0.8349], ["O", 0.6892, 0.8481, 0.9595], ["O", 0.4133, 0.5227, 0.855], ["O", 0.1959, 0.3533, 0.6127], ["Ca", 0.6905, 0.6694, 0.9375], ["Ca", 0.3715, 0.0608, 0.695], ["O", 0.219, 0.6465, 0.7136], ["Ca", 0.8569, 0.383, 0.6384], ["Ca", 0.1828, 0.4942, 0.937], ["O", 0.8985, 0.7547, 0.785], ["O", 0.7052, 0.4613, 0.6514], ["Si", 0.1793, 0.1671, 0.9542], ["O", 0.2957, 0.7543, 0.8548]]}, "structure_after_r2scan": {"lattice_angstrom": [[9.567, 5.524, 0.0], [-9.567, 5.524, 0.0], [0.0, 0.0, 48.901]], "sites_fractional": [["Ga", 0.9995, 0.4995, 0.5727], ["Ga", 0.165, 0.8294, 0.5729], ["Ga", 0.0, 0.999, 0.5772], ["Ga", 0.169, 0.3349, 0.5763], ["Ga", 0.3303, 0.6642, 0.5721], ["Ga", 0.3281, 0.163, 0.5743], ["Ga", 0.503, 0.4952, 0.574], ["Ga", 0.6626, 0.8394, 0.5755], ["Ga", 0.4972, 0.9978, 0.5647], ["Ga", 0.6594, 0.3197, 0.5759], ["Ga", 0.828, 0.6666, 0.5759], ["Ga", 0.8378, 0.1673, 0.5774], ["N", 0.1648, 0.6644, 0.5591], ["N", 0.3289, 0.996, 0.5593], ["N", 0.1628, 0.1656, 0.5614], ["N", 0.3376, 0.4998, 0.5614], ["N", 0.4949, 0.829, 0.5591], ["N", 0.4991, 0.3283, 0.5609], ["N", 0.664, 0.6695, 0.5618], ["N", 0.8348, 0.0008, 0.562], ["N", 0.67, 0.1619, 0.5601], ["N", 0.8266, 0.4961, 0.5629], ["N", 0.9971, 0.8302, 0.5622], ["N", 0.0006, 0.3331, 0.5615], ["Ga", 0.1663, 0.6664, 0.52], ["Ga", 0.3306, 0.9998, 0.5195], ["Ga", 0.1651, 0.1664, 0.5217], ["Ga", 0.3336, 0.4987, 0.5212], ["Ga", 0.5, 0.8307, 0.5194], ["Ga", 0.5, 0.3326, 0.5212], ["Ga", 0.6664, 0.6673, 0.5216], ["Ga", 0.8344, 0.001, 0.5221], ["Ga", 0.6705, 0.1689, 0.5201], ["Ga", 0.832, 0.4999, 0.5218], ["Ga", 0.9986, 0.8335, 0.5217], ["Ga", 0.0004, 0.3326, 0.5216], ["N", 0.0, 0.5, 0.5076], ["N", 0.1667, 0.8333, 0.5076], ["N", 0.0, 0.0, 0.5076], ["N", 0.1667, 0.3333, 0.5076], ["N", 0.3333, 0.6667, 0.5076], ["N", 0.3333, 0.1667, 0.5076], ["N", 0.5, 0.5, 0.5076], ["N", 0.6667, 0.8333, 0.5076], ["N", 0.5, 0.0, 0.5076], ["N", 0.6667, 0.3333, 0.5076], ["N", 0.8333, 0.6667, 0.5076], ["N", 0.8333, 0.1667, 0.5076], ["Ga", 0.0, 0.5, 0.4675], ["Ga", 0.1667, 0.8333, 0.4675], ["Ga", 0.0, 0.0, 0.4675], ["Ga", 0.1667, 0.3333, 0.4675], ["Ga", 0.3333, 0.6667, 0.4675], ["Ga", 0.3333, 0.1667, 0.4675], ["Ga", 0.5, 0.5, 0.4675], ["Ga", 0.6667, 0.8333, 0.4675], ["Ga", 0.5, 0.0, 0.4675], ["Ga", 0.6667, 0.3333, 0.4675], ["Ga", 0.8333, 0.6667, 0.4675], ["Ga", 0.8333, 0.1667, 0.4675], ["N", 0.1667, 0.6667, 0.4545], ["N", 0.3333, 1.0, 0.4545], ["N", 0.1667, 0.1667, 0.4545], ["N", 0.3333, 0.5, 0.4545], ["N", 0.5, 0.8333, 0.4545], ["N", 0.5, 0.3333, 0.4545], ["N", 0.6667, 0.6667, 0.4545], ["N", 0.8333, 1.0, 0.4545], ["N", 0.6667, 0.1667, 0.4545], ["N", 0.8333, 0.5, 0.4545], ["N", 0.0, 0.8333, 0.4545], ["N", 1.0, 0.3333, 0.4545], ["Ga", 0.1667, 0.6667, 0.4144], ["Ga", 0.3333, 1.0, 0.4144], ["Ga", 0.1667, 0.1667, 0.4144], ["Ga", 0.3333, 0.5, 0.4144], ["Ga", 0.5, 0.8333, 0.4144], ["Ga", 0.5, 0.3333, 0.4144], ["Ga", 0.6667, 0.6667, 0.4144], ["Ga", 0.8333, 1.0, 0.4144], ["Ga", 0.6667, 0.1667, 0.4144], ["Ga", 0.8333, 0.5, 0.4144], ["Ga", 0.0, 0.8333, 0.4144], ["Ga", 1.0, 0.3333, 0.4144], ["N", 0.0, 0.5, 0.4013], ["N", 0.1667, 0.8333, 0.4013], ["N", 0.0, 0.0, 0.4013], ["N", 0.1667, 0.3333, 0.4013], ["N", 0.3333, 0.6667, 0.4013], ["N", 0.3333, 0.1667, 0.4013], ["N", 0.5, 0.5, 0.4013], ["N", 0.6667, 0.8333, 0.4013], ["N", 0.5, 0.0, 0.4013], ["N", 0.6667, 0.3333, 0.4013], ["N", 0.8333, 0.6667, 0.4013], ["N", 0.8333, 0.1667, 0.4013], ["Ga", 0.0, 0.5, 0.3613], ["Ga", 0.1667, 0.8333, 0.3613], ["Ga", 0.0, 0.0, 0.3613], ["Ga", 0.1667, 0.3333, 0.3613], ["Ga", 0.3333, 0.6667, 0.3613], ["Ga", 0.3333, 0.1667, 0.3613], ["Ga", 0.5, 0.5, 0.3613], ["Ga", 0.6667, 0.8333, 0.3613], ["Ga", 0.5, 0.0, 0.3613], ["Ga", 0.6667, 0.3333, 0.3613], ["Ga", 0.8333, 0.6667, 0.3613], ["Ga", 0.8333, 0.1667, 0.3613], ["N", 0.1667, 0.6667, 0.3482], ["N", 0.3333, 1.0, 0.3482], ["N", 0.1667, 0.1667, 0.3482], ["N", 0.3333, 0.5, 0.3482], ["N", 0.5, 0.8333, 0.3482], ["N", 0.5, 0.3333, 0.3482], ["N", 0.6667, 0.6667, 0.3482], ["N", 0.8333, 1.0, 0.3482], ["N", 0.6667, 0.1667, 0.3482], ["N", 0.8333, 0.5, 0.3482], ["N", 0.0, 0.8333, 0.3482], ["N", 1.0, 0.3333, 0.3482], ["H", 0.3333, 1.0, 0.3274], ["H", 0.1667, 0.1667, 0.3274], ["H", 0.3333, 0.5, 0.3274], ["H", 0.5, 0.8333, 0.3274], ["H", 0.6667, 0.6667, 0.3274], ["H", 0.6667, 0.1667, 0.3274], ["H", 0.8333, 0.5, 0.3274], ["H", 0.0, 0.8333, 0.3274], ["H", 1.0, 0.3333, 0.3274], ["Ga", 0.0017, 0.5039, 0.9997], ["Ga", 0.165, 0.8326, 0.9979], ["Ga", 0.0024, 0.0031, 0.0004], ["Ga", 0.1709, 0.3354, 0.0009], ["Ga", 0.3371, 0.6707, 0.9974], ["Ga", 0.3379, 0.1698, 0.0031], ["Ga", 0.5028, 0.5027, 0.9982], ["Ga", 0.6708, 0.8373, 0.9968], ["Ga", 0.5039, 0.0042, 0.9996], ["Ga", 0.6666, 0.3373, 0.0027], ["Ga", 0.8332, 0.6673, 0.0024], ["Ga", 0.8309, 0.1721, 0.9991], ["N", 0.1691, 0.6698, 0.0124], ["N", 0.3329, 0.9975, 0.012], ["N", 0.1678, 0.1683, 0.0142], ["N", 0.3357, 0.5031, 0.0123], ["N", 0.5045, 0.8374, 0.0117], ["N", 0.5011, 0.3375, 0.0145], ["N", 0.6682, 0.6716, 0.0128], ["N", 0.8361, 0.0064, 0.0115], ["N", 0.6675, 0.1691, 0.0142], ["N", 0.8362, 0.5012, 0.0141], ["N", 0.0025, 0.8374, 0.013], ["N", 0.0018, 0.3362, 0.0115], ["Ga", 0.1678, 0.6675, 0.0523], ["Ga", 0.3331, 0.9984, 0.0527], ["Ga", 0.1663, 0.1669, 0.0537], ["Ga", 0.3344, 0.5012, 0.0524], ["Ga", 0.5008, 0.8334, 0.052], ["Ga", 0.5004, 0.335, 0.0537], ["Ga", 0.6661, 0.6675, 0.0526], ["Ga", 0.8329, 0.0003, 0.0522], ["Ga", 0.6666, 0.1664, 0.0535], ["Ga", 0.8342, 0.5001, 0.0537], ["Ga", 0.0011, 0.8343, 0.053], ["Ga", 1.0, 0.3337, 0.0526], ["N", 0.0, 0.5, 0.0662], ["N", 0.1667, 0.8333, 0.0662], ["N", 0.0, 0.0, 0.0662], ["N", 0.1667, 0.3333, 0.0662], ["N", 0.3333, 0.6667, 0.0662], ["N", 0.3333, 0.1667, 0.0662], ["N", 0.5, 0.5, 0.0662], ["N", 0.6667, 0.8333, 0.0662], ["N", 0.5, 0.0, 0.0662], ["N", 0.6667, 0.3333, 0.0662], ["N", 0.8333, 0.6667, 0.0662], ["N", 0.8333, 0.1667, 0.0662], ["Ga", 0.0, 0.5, 0.1062], ["Ga", 0.1667, 0.8333, 0.1062], ["Ga", 0.0, 0.0, 0.1062], ["Ga", 0.1667, 0.3333, 0.1062], ["Ga", 0.3333, 0.6667, 0.1062], ["Ga", 0.3333, 0.1667, 0.1062], ["Ga", 0.5, 0.5, 0.1062], ["Ga", 0.6667, 0.8333, 0.1062], ["Ga", 0.5, 0.0, 0.1062], ["Ga", 0.6667, 0.3333, 0.1062], ["Ga", 0.8333, 0.6667, 0.1062], ["Ga", 0.8333, 0.1667, 0.1062], ["N", 0.1667, 0.6667, 0.1193], ["N", 0.3333, 1.0, 0.1193], ["N", 0.1667, 0.1667, 0.1193], ["N", 0.3333, 0.5, 0.1193], ["N", 0.5, 0.8333, 0.1193], ["N", 0.5, 0.3333, 0.1193], ["N", 0.6667, 0.6667, 0.1193], ["N", 0.8333, 1.0, 0.1193], ["N", 0.6667, 0.1667, 0.1193], ["N", 0.8333, 0.5, 0.1193], ["N", 0.0, 0.8333, 0.1193], ["N", 1.0, 0.3333, 0.1193], ["Ga", 0.1667, 0.6667, 0.1593], ["Ga", 0.3333, 1.0, 0.1593], ["Ga", 0.1667, 0.1667, 0.1593], ["Ga", 0.3333, 0.5, 0.1593], ["Ga", 0.5, 0.8333, 0.1593], ["Ga", 0.5, 0.3333, 0.1593], ["Ga", 0.6667, 0.6667, 0.1593], ["Ga", 0.8333, 1.0, 0.1593], ["Ga", 0.6667, 0.1667, 0.1593], ["Ga", 0.8333, 0.5, 0.1593], ["Ga", 0.0, 0.8333, 0.1593], ["Ga", 1.0, 0.3333, 0.1593], ["N", 0.0, 0.5, 0.1724], ["N", 0.1667, 0.8333, 0.1724], ["N", 0.0, 0.0, 0.1724], ["N", 0.1667, 0.3333, 0.1724], ["N", 0.3333, 0.6667, 0.1724], ["N", 0.3333, 0.1667, 0.1724], ["N", 0.5, 0.5, 0.1724], ["N", 0.6667, 0.8333, 0.1724], ["N", 0.5, 0.0, 0.1724], ["N", 0.6667, 0.3333, 0.1724], ["N", 0.8333, 0.6667, 0.1724], ["N", 0.8333, 0.1667, 0.1724], ["Ga", 0.0, 0.5, 0.2124], ["Ga", 0.1667, 0.8333, 0.2124], ["Ga", 0.0, 0.0, 0.2124], ["Ga", 0.1667, 0.3333, 0.2124], ["Ga", 0.3333, 0.6667, 0.2124], ["Ga", 0.3333, 0.1667, 0.2124], ["Ga", 0.5, 0.5, 0.2124], ["Ga", 0.6667, 0.8333, 0.2124], ["Ga", 0.5, 0.0, 0.2124], ["Ga", 0.6667, 0.3333, 0.2124], ["Ga", 0.8333, 0.6667, 0.2124], ["Ga", 0.8333, 0.1667, 0.2124], ["N", 0.1667, 0.6667, 0.2255], ["N", 0.3333, 1.0, 0.2255], ["N", 0.1667, 0.1667, 0.2255], ["N", 0.3333, 0.5, 0.2255], ["N", 0.5, 0.8333, 0.2255], ["N", 0.5, 0.3333, 0.2255], ["N", 0.6667, 0.6667, 0.2255], ["N", 0.8333, 1.0, 0.2255], ["N", 0.6667, 0.1667, 0.2255], ["N", 0.8333, 0.5, 0.2255], ["N", 0.0, 0.8333, 0.2255], ["N", 1.0, 0.3333, 0.2255], ["H", 0.3333, 1.0, 0.2464], ["H", 0.1667, 0.1667, 0.2464], ["H", 0.3333, 0.5, 0.2464], ["H", 0.5, 0.8333, 0.2464], ["H", 0.6667, 0.6667, 0.2464], ["H", 0.6667, 0.1667, 0.2464], ["H", 0.8333, 0.5, 0.2464], ["H", 0.0, 0.8333, 0.2464], ["H", 1.0, 0.3333, 0.2464], ["Si", 0.3052, 0.7245, 0.8869], ["Si", 0.4321, 0.535, 0.8868], ["O", 0.1316, 0.8946, 0.6852], ["O", 0.036, 0.3584, 0.8217], ["Ca", 0.1601, 0.2521, 0.8111], ["Ca", 0.8668, 0.9169, 0.8016], ["O", 0.8824, 0.9734, 0.7377], ["O", 0.4968, 0.5917, 0.7465], ["O", 0.477, 0.0216, 0.8394], ["O", 0.1702, 0.8052, 0.6106], ["O", 0.3478, 0.9484, 0.7361], ["Ca", 0.5318, 0.7241, 0.8288], ["O", 0.5532, 0.5266, 0.9036], ["Ca", 0.6389, 0.0722, 0.803], ["Ca", 0.4973, 0.3344, 0.9343], ["O", 0.0372, 0.0298, 0.8329], ["O", 0.6414, 0.2598, 0.6113], ["O", 0.4201, 0.6763, 0.8969], ["Si", 0.1737, 0.2411, 0.896], ["O", 0.5204, 0.4752, 0.6127], ["Ca", 0.0296, 0.0193, 0.6986], ["O", 0.9392, 0.5137, 0.8433], ["O", 0.6344, 0.8758, 0.6105], ["O", 0.651, 0.3163, 0.9654], ["O", 0.4395, 0.0361, 0.6587], ["Ca", 0.0933, 0.433, 0.704], ["O", 0.0177, 0.2068, 0.9009], ["Ca", 0.8587, 0.0509, 0.9335], ["Ca", 0.9338, 0.3469, 0.773], ["Ca", 0.7577, 0.7221, 0.7492], ["Ca", 0.1777, 0.6022, 0.8148], ["O", 0.9937, 0.9894, 0.6147], ["Si", 0.3011, 0.2968, 0.6869], ["O", 0.8483, 0.6542, 0.9651], ["O", 0.3084, 0.6671, 0.61], ["O", 0.3546, 0.8718, 0.9023], ["O", 0.5236, 0.5013, 0.9618], ["Ca", 0.1767, 0.9717, 0.639], ["Ca", 0.8445, 0.5655, 0.8036], ["Ca", 0.1488, 0.8796, 0.911], ["O", 0.865, 0.029, 0.6728], ["O", 0.2174, 0.9481, 0.8565], ["O", 0.3638, 0.398, 0.7871], ["Ca", 0.3387, 0.2341, 0.7578], ["Si", 0.1158, 0.0177, 0.8594], ["Ca", 0.5462, 0.6064, 0.6982], ["O", 0.5217, 0.8013, 0.7029], ["O", 0.8237, 0.2516, 0.8606], ["O", 0.1728, 0.6569, 0.6549], ["O", 0.0269, 0.5709, 0.7822], ["Si", 0.6611, 0.5632, 0.6328], ["O", 0.7729, 0.6124, 0.7125], ["O", 0.2143, 0.188, 0.8681], ["O", 0.1245, 0.804, 0.9597], ["Ca", 0.3584, 0.5255, 0.636], ["Si", 0.9741, 0.1183, 0.7556], ["O", 0.0249, 0.5314, 0.6103], ["O", 0.0148, 0.9414, 0.8849], ["Ca", 0.3311, 0.8067, 0.6852], ["O", 0.3423, 0.675, 0.9606], ["O", 0.8045, 0.1885, 0.9606], ["O", 0.6404, 0.2171, 0.9189], ["O", 0.2929, 0.4395, 0.6829], ["Si", 0.4648, 0.5624, 0.7795], ["Ca", 0.5086, 0.8512, 0.9346], ["O", 0.4647, 0.3363, 0.6851], ["Ca", 0.8527, 0.0446, 0.8658], ["Si", 0.983, 0.6559, 0.9508], ["Ca", 0.1261, 0.792, 0.7674], ["Ca", 0.4752, 0.2542, 0.6386], ["O", 0.4992, 0.1688, 0.7689], ["O", 0.902, 0.4196, 0.6837], ["O", 0.8457, 0.1861, 0.615], ["O", 0.2815, 0.4079, 0.9003], ["O", 0.9566, 0.6568, 0.9185], ["O", 0.244, 0.2082, 0.7153], ["Ca", 0.4019, 0.7509, 0.7438], ["Ca", 0.6924, 0.3895, 0.6974], ["O", 0.2476, 0.8401, 0.8088], ["Si", 0.1687, 0.6654, 0.6223], ["O", 0.6113, 0.6477, 0.6528], ["O", 0.5891, 0.1562, 0.718], ["O", 0.0012, 0.2534, 0.737], ["O", 0.0041, 0.5252, 0.961], ["Ca", 0.5984, 0.0834, 0.8807], ["O", 0.3168, 0.1274, 0.6097], ["O", 0.2194, 0.1688, 0.9211], ["O", 0.1722, 0.3097, 0.962], ["O", 0.211, 0.1806, 0.6635], ["O", 0.7838, 0.3128, 0.8084], ["O", 0.584, 0.9829, 0.7575], ["O", 0.5319, 0.0367, 0.9616], ["O", 0.3835, 0.6469, 0.7902], ["Ca", 0.9262, 0.478, 0.8884], ["O", 0.6206, 0.6417, 0.7943], ["O", 0.7127, 0.9374, 0.8298], ["O", 0.3215, 0.1749, 0.9655], ["O", 0.0344, 0.0349, 0.9617], ["O", 0.794, 0.6717, 0.6138], ["O", 0.8857, 0.1212, 0.7825], ["Ca", 0.0277, 0.1817, 0.6374], ["Si", 0.6606, 0.1893, 0.9506], ["Ca", 0.0, 0.6612, 0.6937], ["Ca", 0.7141, 0.0129, 0.7099], ["Ca", 0.7865, 0.8674, 0.6387], ["Si", 0.3166, 0.9031, 0.8378], ["O", 0.1557, 0.5986, 0.8963], ["Ca", 0.6097, 0.0481, 0.6292], ["Si", 0.5084, 0.0684, 0.7461], ["O", 0.1117, 0.1253, 0.7702], ["O", 0.6972, 0.9765, 0.9019], ["Si", 0.8932, 0.3521, 0.8338], ["O", 0.6921, 0.8511, 0.9594], ["O", 0.4312, 0.5353, 0.8547], ["O", 0.1891, 0.3564, 0.6129], ["Ca", 0.69, 0.6696, 0.9376], ["Ca", 0.3577, 0.0783, 0.6973], ["O", 0.1808, 0.6524, 0.7183], ["Ca", 0.8496, 0.3856, 0.6377], ["Ca", 0.1924, 0.5015, 0.9362], ["O", 0.919, 0.764, 0.7806], ["O", 0.6973, 0.4612, 0.65], ["Si", 0.1832, 0.1715, 0.9537], ["O", 0.3086, 0.7578, 0.8536]]}, "definitions": "The barrier for holes is the channel's valence edge less the insulator's, and that for electrons is the insulator's conduction edge less the channel's. By our own rule, the glass's valence edge passes over one filled level for every 20 anions, which in oxides usually puts it 0.2 to 0.7 eV under the highest, and with nitrogen can put it further. Its conduction edge passes over up to as many empty levels that are spread over fewer than ten atoms.", "run_times": ["r²SCAN and HSE06 on the channel's crystal (4 atoms): 11 s on 16 vCPUs (Intel Xeon).", "melt, quench and vibrations of the glass with PET-MAD, 6 runs (115 atoms): 1,193 to 2,113 s each on 4 vCPUs (Intel Xeon).", "r²SCAN relaxation of the glass in the DFT code, 6 runs (115 atoms): 186 to 749 s each on 16 vCPUs (AMD EPYC).", "levels of the glass in the DFT code, once with HSE06 and twice with dielectric-dependent PBE0, 6 runs (115 atoms): 310 to 515 s each on 16 vCPUs (AMD EPYC).", "melt and quench of the insulator on the channel with PET-MAD, 10 runs (292 atoms): 948 to 1,615 s each on 16 vCPUs (AMD EPYC, Intel Xeon).", "r²SCAN relaxation of the stack in the DFT code, 10 runs (382 atoms): 313 to 1,161 s each on 16 vCPUs (Intel Xeon)."]}